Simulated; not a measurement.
{"title": "On bare bixbyite In₂O₃(111), TiF₄ converts the oxide: one In atom leaves with F ligands, and the rest of the reagent stays", "sort": "conversion", "process": "A model of a step in thermal atomic layer etching. Materials and reagents are varied systematically, so this pair needn't be a known or workable etch.", "surface": "bare bixbyite In₂O₃(111). The reacting atom is one of the top In atoms, chosen for its low coordination. It starts with 5 O as neighbours.", "notation": "Each energy is that of its equation's right side less the left, so it's negative where energy is released. What isn't in square brackets is a gas.", "series": [{"series": "On oxides, TiF₄ converts the oxide: a metal atom leaves with F ligands, and the rest of the reagent stays", "what_changes": "the surface", "here": "bare bixbyite In₂O₃(111)"}, {"series": "On the (111) face of a bixbyite oxide, TiF₄ converts the oxide: a metal atom leaves with F ligands, and the rest of the reagent stays", "what_changes": "the compound", "here": "In₂O₃"}, {"series": "On bare bixbyite In₂O₃(111), a reagent converts the oxide: one In atom leaves with F ligands, and the rest of the reagent stays", "what_changes": "the reagent", "here": "TiF₄"}], "method": {"slab": "The slab was cut from the bulk crystal, with 3 trilayers, of which the lowest is held. Its back is bare and relaxed. For this record DFT relaxed all but the 40 held atoms of the slab's 120 (In₄₈O₇₂), in a periodic cell of 14.32 by 14.32 Å at 120° (1.78 nm²) that is 27.5 Å high.", "dft": "Plane-wave PAW DFT in our DFT code, with a cutoff of 570 eV (around which the plane waves fade out), the Γ point alone, Gaussian smearing of 0.02 eV and a dipole correction. Each gas is one molecule in a box, at the same cutoff. Structures were converged on r²SCAN+rVV10's own forces, to 0.03 eV/Å unless a doubt says otherwise, by our optimiser, in which a learned potential only chooses the next point. Each energy is then a single point with a search for lower electronic states, magnetic ones included. The values in HSE06-D3(BJ), rev-vdW-DF2, RPBE and ωB97M-V are such single points on r²SCAN+rVV10's structures, and not those methods' own minima or saddles. RPBE has no dispersion term, so can put a state that dispersion binds, as it does a large adsorbed molecule, far too high.", "search": "Each changed surface was searched with the potential PET-MAD-S 1.6, learned from r²SCAN without spin, with D3(BJ) added, in 432 relaxations from random starts, short hot dynamics, ligands placed anew and hops of anions. Only forms in which every ligand is whole and bonded to some metal atom or the new centre, and no other metal atom has moved by over 1.6 Å, were counted. Those counts include a deeper search, from new starts and with more moves of anions, for the surface with 1 Ti in place of its In atom, and 1 F adsorbed. Molecules' shapes and spins were searched with the learned potential OrbMol-v2. DFT relaxed the lowest one or few of each, and its own lowest is given. A lower form may exist."}, "known_errors": ["This sort of step hasn't been checked against measurements on surfaces.", "A search with twice the effort and another seed led DFT to a form of one of the changed surfaces over 0.1 eV lower in 11 of 46 repeated cases (by up to 1.33 eV). Those repeats were made without any deeper search. On halides, slabs with 1.5 to 2.1 times the atoms changed 12 cases' energies by 0.076 eV on average (2.1% of their mean size), and by at most 0.22. VASP, on the same structures and where it found the same total moments, changed 26 cases' energies by 0.035 eV on average (1.3% of their mean size), and by at most 0.18. A finer k-mesh changed 24 cases' energies by 0.007 eV on average (0.2% of their mean size), and by at most 0.08.", "With two or more ligands on the atom, one search alone can miss a far lower form. ", "Molecules and crystals passed our check of the changes between like cases, against measured or tabulated enthalpies, which include the vibrations that these energies lack. r²SCAN+rVV10's mean errors, with their shares of the enthalpies' mean size, were 0.17 eV (5%) for 19 sublimations of halides, 0.10 eV (9%) for 13 gaseous dimers and adducts, 0.31 eV (33%) for 9 gas reactions that each exchange two to four F for Cl (half of it from InF₃ alone) and 0.33 eV (35%) for 4 reactions that form gaseous acetylacetonates. In the first two groups its values mostly lie above the enthalpies. On r²SCAN+rVV10's structures the four shares were 4, 8, 50 and 52% in HSE06-D3(BJ); 11, 10, 39 and 46% in rev-vdW-DF2; 43, 42, 41 and 53% in RPBE; 4, 5, 35 and 24% in ωB97M-V.", "Energies are electronic ones, extrapolated to no smearing, with no zero-point, thermal or entropy terms and no spin–orbit coupling. They hold for this slab and coverage, and the slab's size wasn't varied for this case.", "These are differences between minima. No barrier was calculated, nor any decomposition of the ligands, and each gas is the one written molecule, though some would condense or form larger ones.", "A conversion counts from the free reagent and the bare surface, so it includes the binding of all that stays. The merely adsorbed reagent may lie far lower, so a negative value doesn't show that the oxide is etched."], "values": [{"quantity": "energy of the conversion", "definition": "[the starting surface] + TiF₄ → [the surface with 1 Ti in place of its In atom, and 1 F adsorbed] + InF₃", "eV": {"r²SCAN+rVV10": 1.52, "HSE06-D3(BJ)": 1.45, "rev-vdW-DF2": 1.46, "RPBE": 1.42, "ωB97M-V": 1.43}, "agreement": "The 4 methods with dispersion agree on the sign, and span 0.09 eV, or 6% of r²SCAN+rVV10's value. RPBE, without dispersion, has the same sign as r²SCAN+rVV10."}], "states": {"about": "All of these are r²SCAN+rVV10's, unless a key names another method. An atom's number is its place in the cell, and a bonded neighbour is any atom within about 1.3 times the sum of the covalent radii. A slab's gap and edges are those of the whole thin slab at its k-points, surface states and underside included, so they aren't the material's own. Where a molecule has no bound empty level, its LUMO is a state of its box. The dipole is the whole cell's, and is positive where its positive end is on top. Numbers differ from state to state. Positions are those of the reacting atom, its ligands and their bonded neighbours, or of the atoms around a vacancy, with the vacuum along +z.", "each": [{"state": "the starting surface", "formula": "In₄₈O₇₂", "bonded_neighbours_Å": {"In107": "O116 2.10, O78 2.13, O109 2.13, O110 2.15, O89 2.30"}, "bonds_that_tie_it_to_the_surface_Å": {"In107": [2.1, 2.13, 2.13, 2.15, 2.3]}, "bader_charges_e": {"In107": 1.91}, "gap_eV": {"r²SCAN+rVV10": 1.42, "HSE06-D3(BJ)": 2.39}, "band_edges_from_the_vacuum_eV": {"r²SCAN+rVV10": {"highest_filled": -6.51, "lowest_empty": -5.09}, "HSE06-D3(BJ)": {"highest_filled": -7.19, "lowest_empty": -4.8}}, "dipole_e_Å": 0.0, "positions_Å": "O78 5.51 3.12 10.99; O89 3.23 4.23 12.35; In107 5.17 3.21 13.09; O109 6.97 2.15 13.48; O110 5.53 5.29 13.48; O116 3.66 1.83 13.58"}, {"state": "TiF₄", "formula": "TiF₄", "bonded_neighbours_Å": {"Ti1": "F4 1.75, F5 1.75, F3 1.75, F2 1.75"}, "bader_charges_e": {"Ti1": 2.42, "F5": -0.61}}, {"state": "the surface with 1 Ti in place of its In atom, and 1 F adsorbed", "formula": "In₄₇TiO₇₂F", "other_starts_relaxed_by_dft_lie_higher_by_eV": [0.18, 0.19, 0.22], "bonded_neighbours_Å": {"Ti120": "O115 1.84, O78 1.88, O109 1.92, O108 1.93, O89 2.20"}, "bonds_that_tie_it_to_the_surface_Å": {"Ti120": [1.84, 1.88, 1.92, 1.93, 2.2]}, "ligands'_bonds_to_metal_atoms_Å": ["F: F121–In102 2.20, F121–In105 2.26"], "bader_charges_e": {"Ti120": 2.29, "F121": -0.78}, "gap_eV": {"r²SCAN+rVV10": 1.38, "HSE06-D3(BJ)": 2.37}, "band_edges_from_the_vacuum_eV": {"r²SCAN+rVV10": {"highest_filled": -6.58, "lowest_empty": -5.2}, "HSE06-D3(BJ)": {"highest_filled": -7.28, "lowest_empty": -4.91}}, "dipole_e_Å": -0.17, "positions_Å": "O78 5.59 3.05 11.04; O89 3.38 4.06 12.11; In102 3.50 6.05 12.94; In105 1.86 2.93 13.11; O108 6.86 2.25 13.35; O109 5.52 5.02 13.36; O115 3.97 1.96 13.45; Ti120 5.23 3.17 12.89; F121 2.27 4.82 14.28"}, {"state": "InF₃", "formula": "InF₃", "bonded_neighbours_Å": {"In1": "F4 1.92, F3 1.92, F2 1.92"}, "bader_charges_e": {"In1": 2.05, "F2": -0.68, "F3": -0.68, "F4": -0.68}, "homo_lumo_gap_eV": {"r²SCAN+rVV10": 5.51, "HSE06-D3(BJ)": 6.92}, "positions_Å": "In1 8.19 8.15 8.05; F2 9.16 8.44 6.41; F3 6.85 6.77 8.14; F4 8.56 9.23 9.59"}]}, "run_times": ["r²SCAN+rVV10 relaxation in our DFT code, with the learned potential PET-MAD choosing the steps, 5 runs (120 to 121 atoms): 43 to 230 s each on 16 vCPUs (AMD EPYC, Intel Xeon).", "r²SCAN+rVV10 single point in our DFT code, with a search for lower electronic states, 5 runs (120 to 121 atoms): 70 to 399 s each on 16 vCPUs (AMD EPYC, AMD EPYC 9755, Intel Xeon).", "search for low forms with the learned potential PET-MAD and D3(BJ), 3 runs (121 to 122 atoms): 1,025 to 2,832 s each on 16 vCPUs (AMD EPYC).", "search for low forms with the learned potential PET-MAD and D3(BJ), 2 runs (120 to 122 atoms): 1,525 to 2,192 s each on 32 vCPUs (AMD EPYC).", "rev-vdW-DF2 single point in our DFT code, with a search for lower electronic states, 2 runs (120 to 121 atoms): 56 to 223 s each on 16 vCPUs (AMD EPYC, Intel Xeon).", "RPBE single point in our DFT code, with a search for lower electronic states, 2 runs (120 to 121 atoms): 35 to 60 s each on 16 vCPUs (AMD EPYC).", "HSE06-D3(BJ) single point in our DFT code, with a search for lower electronic states (120 atoms): 15 s on one H100.", "ωB97M-V single point in our DFT code, with a search for lower electronic states (120 atoms): 31 s on one H200.", "search for a molecule's low forms with the learned potential OrbMol-v2, 2 runs (4 to 5 atoms): 13 to 20 s each on 8 vCPUs (AMD EPYC, Intel Xeon).", "r²SCAN+rVV10 relaxation of a molecule in our DFT code, with the learned potential OrbMol-v2 choosing the steps, 2 runs (4 to 5 atoms): 20 to 35 s each on 16 vCPUs (AMD EPYC).", "r²SCAN+rVV10 single point of a molecule in our DFT code, with a search for lower electronic states, 2 runs (4 to 5 atoms): 34 to 60 s each on 8 vCPUs (AMD EPYC).", "rev-vdW-DF2 single point of a molecule in our DFT code, with a search for lower electronic states, 2 runs (4 to 5 atoms): 21 to 32 s each on 8 vCPUs (AMD EPYC).", "RPBE single point of a molecule in our DFT code, with a search for lower electronic states, 2 runs (4 to 5 atoms): 11 to 19 s each on 8 vCPUs (AMD EPYC).", "HSE06-D3(BJ) single point of a molecule in our DFT code, with a search for lower electronic states (5 atoms): 11 s on one H200.", "ωB97M-V single point of a molecule in our DFT code, with a search for lower electronic states (5 atoms): 10 s on one H200.", "HSE06-D3(BJ) single point in our DFT code, with a search for lower electronic states (121 atoms): 361 s on 16 vCPUs (AMD EPYC).", "ωB97M-V single point in our DFT code, with a search for lower electronic states (121 atoms): 1,239 s on 16 vCPUs (AMD EPYC).", "HSE06-D3(BJ) single point of a molecule in our DFT code, with a search for lower electronic states (4 atoms): 23 s on 8 vCPUs (AMD EPYC).", "ωB97M-V single point of a molecule in our DFT code, with a search for lower electronic states (4 atoms): 58 s on 8 vCPUs (AMD EPYC)."]}